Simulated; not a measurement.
{"formula": "NbZnGa2", "space_group": "P4/mmm", "property": "relaxed structure and formation energy", "method": {"name": "r²SCAN", "program": "dft", "known_error": "On alloys and other crystals with few anions or none in our tests, it missed measured formation enthalpies by 0.05 eV per atom and volumes by 1.5% on average. Its competing phases and elements may have used any of our builds. Put on one zero, their energies agreed within 0.13 meV per atom in nine of ten, but about one magnetic run in fifty ended in another state."}, "notes": ["A learned potential took the relaxation's first steps, and DFT finished it. No distortion of lower symmetry was looked for, except any that an order of spins or orbitals brings, so the crystal may be unstable against one.", "The hull is built from a list of measured and predicted phases of these elements, in the same method. Most of those were relaxed by a learned potential and then loosely by DFT, which in a few left the potential's cell as it was.", "In our tests the cohesive energies of 22 transition metals missed by 0.4 eV per atom on average, and a compound carries its elements' errors in proportion.", "The states at the Fermi level are averaged over about 0.1 eV.", "The formation energy is relative to bcc Nb, hcp Zn and α-Ga.", "Our list of phases has no other structure of this formula, so none was compared."], "structure": {"cell": {"a": 3.985, "c": 3.862}, "sites": [["Nb", "1a", 0, 0, 0], ["Zn", "1c", 0.5, 0.5, 0], ["Ga", "2e", 0, 0.5, 0.5]], "relaxed_in": "r²SCAN", "before_relaxation": {"source": "a calculated one from the Alexandria database", "space_group": "P4/mmm", "cell": {"a": 4.045, "c": 3.873}, "sites": [["Nb", "1a", 0, 0, 0], ["Zn", "1c", 0.5, 0.5, 0], ["Ga", "2e", 0, 0.5, 0.5]]}}, "values": {"formation_energy_eV_per_atom": -0.236, "energy_above_hull_meV_per_atom": 95, "cohesive_energy_eV_per_atom": 3.63, "band_gap_eV": 0.0, "states_at_fermi_level_per_eV_per_atom": 0.41, "unenhanced_sommerfeld_coefficient_mJ_per_K2_per_mol_of_atoms": 0.98, "density_g_per_cm3": 8.06, "volume_Å3_per_atom": 15.33, "magnetic_order": "none", "dimensions_of_bonding": 3, "is_polar": false, "nearest_neighbours_Å": {"Nb–Ga": 2.77, "Zn–Ga": 2.77}, "neighbours": {"Nb": "8 Ga at 2.77 Å and 4 Zn at 2.82 Å [cuboctahedron]", "Zn": "8 Ga at 2.77 Å and 4 Nb at 2.82 Å [cuboctahedron]", "Ga": "4 Nb at 2.77 Å, 4 Zn at 2.77 Å and 4 Ga at 2.82 Å [cuboctahedron]"}, "shortest_distances_of_other_pairs_Å": {"Nb–Nb": 3.86, "Zn–Zn": 3.86}, "lowest_mixture_of_other_formulas": [{"formula": "NbGa3", "space_group": "I4/mmm", "share_of_atoms": 0.5, "formation_energy_eV_per_atom": -0.348, "structure_is_from": "the Materials Project"}, {"formula": "NbZn2Ga", "space_group": "P4/mmm", "share_of_atoms": 0.5, "formation_energy_eV_per_atom": -0.314, "structure_is_from": "OQMD"}], "energy_above_that_mixture_meV_per_atom": 95}, "notes_on_the_results": {"notes": ["No lower state came from starting with parallel or opposed spins."]}, "run_times": {"relaxation_and_ground_state": ["The learned potential PET-MAD, first guess at the structure, which DFT may not use (4 atoms): 8 s on 4 vCPUs (AMD EPYC).", "r²SCAN single point, 12 runs: from 6 s (4 atoms, 500 k-points, light settings) to 15 s (8 atoms, 320 k-points, spin-polarised, light settings) on 4 vCPUs (Intel Xeon), summing to 1.9 min.", "r²SCAN relaxation (4 atoms, 588 k-points, 5 steps): 12 s on 4 vCPUs (Intel Xeon).", "r²SCAN relaxation (4 atoms, 3,528 k-points, 5 steps): 10 s on 16 vCPUs (Intel Xeon).", "r²SCAN single point with band energies (4 atoms, 686 k-points, bands at 326 k-points): 11 s on 4 vCPUs (Intel Xeon).", "Together these used 12 vCPU-minutes."]}}